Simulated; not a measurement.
{"formula": "MnPS3", "space_group": "C2/m", "property": "formation and cohesive energy", "units": {"formation energy": "eV per atom", "cohesive energy": "eV per atom"}, "notes": ["These energies are for 0 K, without zero-point motion, and without spin–orbit coupling unless their method names it.", "The starting structure is a calculated one from the Materials Project, with 10 atoms in the primitive cell.", "The ground states with a U are in PBE+U (U = 3.9 eV on Mn).", "Each ground state has the lowest of a few collinear magnetic orders, which needn't be the real crystal's.", "A method without structure_from relaxed the crystal itself. Its time sums all of its runs on this crystal, with any search of magnetic orders. A method with structure_from starts from that ground state, whose runs its time leaves out, and so does one with relaxed_again_from, which then relaxes the crystal by its own method. Runs on elements and free atoms, which many crystals share, are mostly left out too. Machines differ, so like runs' times can differ severalfold. K-points are counted before symmetry."], "caution": "Some of these results are doubtful; see the notes after them.", "calculated": {"the local density approximation": [{"method": "LDA", "program": "our DFT code", "notes": ["Its PAW files were made for PBE, and in tests two programs' LDA formation energies typically differed by 0.01 eV per atom, and by 0.02 in oxides."], "values": {"formation energy": -0.359}, "magnetic_order": "none", "vCPU_hours": 4.8, "longest_run": "Our DFT code, LDA relaxation (20 atoms, 120 k-points, spin-polarised, 12 steps): 1.7 min on 16 vCPUs (AMD EPYC)", "notes_on_the_results": {"notes": ["Its formation energy is from α-Mn (space group I-43m), black P (space group Cmce; measured enthalpies usually start from red P or else from white P, which lies higher) and orthorhombic S₈ (space group Fddd)."]}}], "GGAs": [{"method": "BLYP", "program": "our DFT code", "caution": "Some of these results are doubtful; see the notes after them.", "values": {"formation energy": -0.399}, "magnetic_order": "antiferromagnetic", "vCPU_hours": 2.0, "longest_run": "Our DFT code, BLYP relaxation (10 atoms, 180 k-points, spin-polarised, 27 steps): 1.9 min on 16 vCPUs (Intel Xeon)"}, {"method": "PBE", "program": "VASP 6.6.1", "values": {"formation energy": -0.403}, "magnetic_order": "antiferromagnetic"}, {"method": "PBE", "program": "our DFT code", "values": {"formation energy": -0.405}, "magnetic_order": "antiferromagnetic", "vCPU_hours": 1.0, "longest_run": "Our DFT code, PBE relaxation (10 atoms, 48 k-points, spin-polarised, 11 steps): 66 s on 4 vCPUs (Intel Xeon)"}, {"method": "PBEsol", "program": "our DFT code", "values": {"formation energy": -0.376}, "magnetic_order": "antiferromagnetic", "vCPU_hours": 1.3, "longest_run": "Our DFT code, PBEsol single point with band energies (10 atoms, 200 k-points, bands at 20 k-points, spin-polarised): 50 s on 4 vCPUs (Intel Xeon)"}, {"method": "PBEsol", "program": "VASP 6.6.1", "values": {"formation energy": -0.374}, "magnetic_order": "antiferromagnetic"}, {"method": "revPBE", "program": "our DFT code", "caution": "Some of these results are doubtful; see the notes after them.", "values": {"formation energy": -0.404}, "magnetic_order": "antiferromagnetic", "vCPU_hours": 0.94, "longest_run": "Our DFT code, revPBE relaxation (10 atoms, 30 k-points, spin-polarised, 17 steps): 82 s on 4 vCPUs (Intel Xeon)"}, {"method": "RPBE", "program": "our DFT code", "caution": "Some of these results are doubtful; see the notes after them.", "values": {"formation energy": -0.412}, "magnetic_order": "antiferromagnetic", "vCPU_hours": 0.96, "longest_run": "Our DFT code, RPBE single point (10 atoms, 144 k-points, spin-polarised): 33 s on 4 vCPUs (Intel Xeon)"}], "GGAs with dispersion forces": [{"method": "BEEF-vdW", "program": "VASP 6.6.1", "values": {"formation energy": -0.486}, "magnetic_order": "antiferromagnetic"}, {"method": "optB86b-vdW", "program": "VASP 6.6.1", "values": {"formation energy": -0.432}, "magnetic_order": "antiferromagnetic"}, {"method": "optB88-vdW", "program": "VASP 6.6.1", "values": {"formation energy": -0.446}, "magnetic_order": "antiferromagnetic"}, {"method": "PBE+D3", "program": "our DFT code", "caution": "Some of these results are doubtful; see the notes after them.", "values": {"formation energy": -0.474}, "magnetic_order": "antiferromagnetic", "vCPU_hours": 1.2, "longest_run": "Our DFT code, PBE+D3 single point with band energies (10 atoms, 200 k-points, bands at 216 k-points, spin-polarised): 61 s on 16 vCPUs (AMD EPYC)"}, {"method": "rev-vdW-DF2", "program": "VASP 6.6.1", "values": {"formation energy": -0.425}, "magnetic_order": "antiferromagnetic"}, {"method": "revPBE+D3", "program": "our DFT code", "caution": "Some of these results are doubtful; see the notes after them.", "values": {"formation energy": -0.549}, "magnetic_order": "antiferromagnetic", "vCPU_hours": 1.3, "longest_run": "Our DFT code, revPBE+D3 single point with band energies (10 atoms, 245 k-points, bands at 10 k-points, spin-polarised): 36 s on 4 vCPUs (Intel Xeon)"}, {"method": "rVV10", "program": "VASP 6.6.1", "values": {"formation energy": -0.398}, "magnetic_order": "antiferromagnetic"}, {"method": "vdW-DF-cx", "program": "VASP 6.6.1", "values": {"formation energy": -0.425}, "magnetic_order": "antiferromagnetic", "notes_on_the_results": {"notes": ["Its formation energy is from antiferromagnetic fcc Mn (space group Fm-3m, not its usual form), black P (space group Cmce; measured enthalpies usually start from red P or else from white P, which lies higher) and orthorhombic S₈ (space group Fddd)."]}}, {"method": "vdW-DF2", "program": "VASP 6.6.1", "values": {"formation energy": -0.446}, "magnetic_order": "antiferromagnetic"}, {"method": "vdW-DF3-opt2", "program": "VASP 6.6.1", "values": {"formation energy": -0.421}, "magnetic_order": "antiferromagnetic", "notes_on_the_results": {"notes": ["Its formation energy is from antiferromagnetic fcc Mn (space group Fm-3m, not its usual form), black P (space group Cmce; measured enthalpies usually start from red P or else from white P, which lies higher) and orthorhombic S₈ (space group Fddd)."]}}], "meta-GGAs": [{"method": "LAK", "program": "VASP 6.6.1", "values": {"formation energy": -0.705}, "magnetic_order": "antiferromagnetic"}, {"method": "MS2", "program": "VASP 6.6.1", "values": {"formation energy": -0.551}, "magnetic_order": "antiferromagnetic", "notes_on_the_results": {"notes": ["Its formation energy is from antiferromagnetic distorted δ-Mn (space group I4/mmm, not its usual form), black P (space group Cmce; measured enthalpies usually start from red P or else from white P, which lies higher) and orthorhombic S₈ (space group Fddd)."]}}, {"method": "OFR2", "program": "VASP 6.6.1", "notes": ["In our tests this functional took one or more elements, which it isn't run on, to energies that seem too low by over 0.1 eV per atom. A compound could do the same."], "values": {"formation energy": -0.49}, "magnetic_order": "antiferromagnetic"}, {"method": "revTPSS", "program": "VASP 6.6.1", "notes": ["In our tests this functional took one or more elements, which it isn't run on, to energies that seem too low by over 0.1 eV per atom. A compound could do the same."], "caution": "Some of these results are doubtful; see the notes after them.", "values": {"formation energy": -0.444}, "magnetic_order": "antiferromagnetic"}, {"method": "r²SCAN", "program": "our DFT code", "values": {"formation energy": -0.668, "cohesive energy": 3.76}, "magnetic_order": "antiferromagnetic", "vCPU_hours": 0.93, "longest_run": "Our DFT code, r²SCAN relaxation (10 atoms, 80 k-points, spin-polarised, 9 steps): 66 s on 16 vCPUs (AMD EPYC)", "notes_on_the_results": {"notes": ["Its formation energy is from antiferromagnetic δ-Mn (space group Im-3m, lower in r²SCAN than its usual form), black P (space group Cmce; measured enthalpies usually start from red P or else from white P, which lies higher) and orthorhombic S₈ (space group Fddd)."]}}, {"method": "r²SCAN", "program": "VASP 6.6.1", "values": {"formation energy": -0.67, "cohesive energy": 3.75}, "magnetic_order": "antiferromagnetic", "notes_on_the_results": {"notes": ["Its formation energy is from antiferromagnetic δ-Mn (space group Im-3m, lower in r²SCAN than its usual form), black P (space group Cmce; measured enthalpies usually start from red P or else from white P, which lies higher) and orthorhombic S₈ (space group Fddd)."]}}, {"method": "r²SCAN", "program": "ABINIT 10.8.3", "values": {"formation energy": -0.664}, "magnetic_order": "antiferromagnetic", "notes_on_the_results": {"notes": ["Its formation energy is from antiferromagnetic δ-Mn (space group Im-3m, lower in r²SCAN than its usual form), black P (space group Cmce; measured enthalpies usually start from red P or else from white P, which lies higher) and orthorhombic S₈ (space group Fddd)."]}}, {"method": "r²SCAN+D3", "program": "our DFT code", "caution": "Some of these results are doubtful; see the notes after them.", "values": {"formation energy": -0.695}, "magnetic_order": "antiferromagnetic", "vCPU_hours": 0.89, "longest_run": "Our DFT code, r²SCAN+D3 relaxation (10 atoms, 180 k-points, spin-polarised, 2 steps): 26 s on 16 vCPUs (AMD EPYC)"}, {"method": "r²SCAN+D4", "program": "our DFT code", "values": {"formation energy": -0.686}, "magnetic_order": "antiferromagnetic", "vCPU_hours": 0.88, "longest_run": "Our DFT code, r²SCAN+D4 single point with band energies (10 atoms, 180 k-points, bands at 20 k-points, spin-polarised): 29 s on 16 vCPUs (Intel Xeon)"}, {"method": "r²SCAN+rVV10", "program": "our DFT code", "values": {"formation energy": -0.671, "cohesive energy": 3.92}, "magnetic_order": "antiferromagnetic", "vCPU_hours": 0.9, "longest_run": "Our DFT code, r²SCAN+rVV10 single point with band energies (10 atoms, 180 k-points, bands at 119 k-points, spin-polarised): 23 s on 16 vCPUs (Intel Xeon)", "notes_on_the_results": {"notes": ["Its formation energy is from antiferromagnetic δ-Mn (space group Im-3m, lower in r²SCAN+rVV10 than its usual form), black P (space group Cmce; measured enthalpies usually start from red P or else from white P, which lies higher) and orthorhombic S₈ (space group Fddd)."]}}, {"method": "SCAN", "program": "VASP 6.6.1", "values": {"formation energy": -0.642}, "magnetic_order": "antiferromagnetic"}], "functionals with a Hubbard U": [{"method": "PBE+U", "program": "our DFT code", "is_fitted_to_such_measurements": true, "notes": ["The reference energies of O₂, F₂, Cl₂ and each metal with a U, and most values of U, were fitted to measured formation enthalpies, which may have included this crystal's."], "values": {"formation energy": -0.587}, "magnetic_order": "antiferromagnetic", "vCPU_hours": 0.86, "longest_run": "Our DFT code, PBE+U relaxation (10 atoms, 48 k-points, spin-polarised, 12 steps): 76 s on 4 vCPUs (Intel Xeon)", "notes_on_the_results": {"notes": ["Its formation energy is from Mn's fitted energy, black P (space group Cmce; measured enthalpies usually start from red P or else from white P, which lies higher) and orthorhombic S₈ (space group Fddd)."]}}], "hybrid functionals": [{"method": "B3LYP", "program": "our DFT code", "caution": "Some of these results are doubtful; see the notes after them.", "values": {"formation energy": -0.681}, "magnetic_order": "antiferromagnetic", "vCPU_hours": 4.0, "longest_run": "Our DFT code, B3LYP relaxation (10 atoms, 3×3×3 k-mesh, spin-polarised, 22 steps): 3.2 min on 16 vCPUs (AMD EPYC)"}, {"method": "HSE06", "program": "our DFT code", "values": {"formation energy": -0.703}, "magnetic_order": "antiferromagnetic", "vCPU_hours": 3.1, "longest_run": "Our DFT code, HSE06 relaxation (10 atoms, 3×3×3 k-mesh, spin-polarised, 10 steps): 2.2 min on 16 vCPUs (Intel Xeon)"}, {"method": "HSEsol", "program": "our DFT code", "values": {"formation energy": -0.718}, "magnetic_order": "antiferromagnetic", "vCPU_hours": 4.4, "longest_run": "Our DFT code, HSEsol relaxation (10 atoms, 3×3×3 k-mesh, spin-polarised, 6 steps): 4.1 min on 16 vCPUs (AMD EPYC)"}, {"method": "PBE0", "program": "our DFT code", "values": {"formation energy": -0.711}, "magnetic_order": "antiferromagnetic", "vCPU_hours": 3.6, "longest_run": "Our DFT code, PBE0 relaxation (10 atoms, 3×3×3 k-mesh, spin-polarised, 9 steps): 3.7 min on 16 vCPUs (Intel Xeon)"}, {"method": "r²SCAN0", "program": "our DFT code", "values": {"formation energy": -0.804}, "magnetic_order": "antiferromagnetic", "vCPU_hours": 3.2, "longest_run": "Our DFT code, r²SCAN0 relaxation (10 atoms, 3×3×3 k-mesh, spin-polarised, 9 steps): 3.7 min on 16 vCPUs (Intel Xeon)"}, {"method": "r²SCANh", "program": "our DFT code", "values": {"formation energy": -0.735}, "magnetic_order": "antiferromagnetic", "vCPU_hours": 2.2, "longest_run": "Our DFT code, r²SCAN relaxation (10 atoms, 80 k-points, spin-polarised, 9 steps): 66 s on 16 vCPUs (AMD EPYC)"}]}, "without_a_value": [{"methods": ["AM05 in VASP"], "why": "It ran, and gave no value of this that we count. Its report says: Elemental S couldn't be calculated in AM05, so there is no formation energy."}, {"methods": ["r²SCAN-L in VASP"], "why": "Our set-up doesn't run it."}], "notes_on_the_results": {"notes_on_several_methods": [{"methods": ["BLYP", "revPBE", "RPBE", "revTPSS", "B3LYP"], "note": "Its relaxation moved far from the starting structure, so its bonding may differ from the real crystal's."}, {"methods": ["BLYP", "PBE", "PBEsol", "revPBE", "RPBE", "BEEF-vdW"], "note": "Its formation energy is from α-Mn (space group I-43m, taken as ferrimagnetic, unlike the real metal), black P (space group Cmce; measured enthalpies usually start from red P or else from white P, which lies higher) and orthorhombic S₈ (space group Fddd)."}, {"methods": ["BLYP", "revPBE", "RPBE", "B3LYP"], "note": "Its layers, chains or molecules are all but unbound in this functional, so its volume probably depends on where the relaxation stopped."}, {"methods": ["optB86b-vdW", "optB88-vdW", "PBE+D3", "rev-vdW-DF2", "revPBE+D3", "rVV10", "vdW-DF2", "OFR2", "revTPSS"], "note": "Its formation energy is from antiferromagnetic γ-Mn (space group I4/mmm, not its usual form), black P (space group Cmce; measured enthalpies usually start from red P or else from white P, which lies higher) and orthorhombic S₈ (space group Fddd)."}, {"methods": ["PBE+D3", "revPBE+D3", "r²SCAN+D3", "HSE06+D3"], "note": "D3's coefficients change steeply with this crystal's size, which may have given it a false cell, energy, modulus or magnetic order."}, {"methods": ["LAK", "r²SCAN+D3", "r²SCAN+D4", "SCAN", "B3LYP", "HSE06", "HSEsol", "PBE0", "r²SCAN0", "r²SCANh"], "note": "Its formation energy is from antiferromagnetic δ-Mn (space group Im-3m, not its usual form), black P (space group Cmce; measured enthalpies usually start from red P or else from white P, which lies higher) and orthorhombic S₈ (space group Fddd)."}]}}